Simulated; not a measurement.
{"formula": "Cu2InGaTe2Se2", "space_group": "C2", "property": "point defect", "of": {"defect": "Se vacancy"}, "method": {"name": "r²SCAN+rVV10 supercell at one k-point, searched from several starting structures in PBEsol, corrected for its size, and set against HSE06's band edges", "program": "VASP 6.6.1, with our DFT code for the band edges and the permittivity, and pydefect 0.10.1 for the correction", "known_error": "Seven anion vacancies' levels were 0.6 eV from measured ones on average; formation energies were 0.5 eV off for Schottky and Frenkel pairs, nearly all in halides, and a like calculation of neutral oxygen vacancies was 0.8 eV off."}, "notes": ["Only the nearest neighbours are listed, so longer bonds may be left out.", "The remaining notes are on the crystal's structure and ground state.", "r²SCAN+rVV10 puts Cu's and Ag's filled d levels too high, so such a compound's gap is typically 0.6 to 1.1 eV too narrow, and can close.", "With spin–orbit coupling a gap in r²SCAN+rVV10 is usually too narrow, so it needn't be nearer the real one than the gap without."], "caution": "Some of these results are doubtful; see the notes after them.", "values": {"host_band_gap_eV": 0.97, "stable_charges": [0], "transition_levels": [], "formation_energy_with_fermi_level_at_valence_band_top_eV": {"0": 1.48, "-1": 2.66, "-2": 3.65}, "formation_energy_with_fermi_level_in_mid_gap_eV": 1.48, "growth_for_these_energies": {"favours_the_defect": "most", "chemical_potentials_from_elements_at_0_K_eV": {"Se": -0.89}, "in_equilibrium_with": ["the phases into which the crystal would decompose, in its place", "solid CuGaSe₂ from the Materials Project", "solid Cu₅Ga (structure by analogy)", "solid GaSe from the Materials Project"]}, "opposite_growth": {"chemical_potentials_from_elements_at_0_K_eV": {"Se": -0.41}, "in_equilibrium_with": ["the phases into which the crystal would decompose, in its place", "elemental Te", "solid CuInTe₂ from the Materials Project", "solid CuInSe₂ from the Materials Project"], "adds_to_formation_energy_eV": 0.48}}, "structure": {"cell": {"a": 8.336, "b": 11.744, "c": 5.893, "beta": 134.89}, "sites": [["Cu", "2a", 0, 0, 0], ["Cu", "2b", 0, 0.2748, 0.5], ["In", "2a", 0, 0.5055, 0], ["Ga", "2b", 0, 0.769, 0.5], ["Te", "4c", 0.2236, 0.1433, 0.9858], ["Se", "4c", 0.2354, 0.8826, 0.4725]], "relaxed_in": "r²SCAN+rVV10", "starting_structure": "a calculated one from the Materials Project"}, "ground_state": {"method": "r²SCAN+rVV10", "program": "our DFT code", "energy_above_hull_meV_per_atom": 34, "magnetic_order": "none"}, "notes_on_the_results": {"notes": ["Charges from +2 to −2 were calculated, in a supercell of 48 atoms whose images lie 11.0 Å apart. There, at one mean-value k-point, away from Γ, VASP relaxed 13 defect structures with PBEsol, and then, with r²SCAN+rVV10, the best at each charge that the defect held. A relaxation stops, often at its first step in the second functional, once it is predicted to gain under 4 meV more in the first or 8 meV in the second, and that gain is counted. One that runs out of steps may have up to 50 meV left. The size correction (after Kumagai and Oba) uses a static permittivity of 12.0 to 12.6 by axis, from our DFT code's perturbation theory with r²SCAN. That functional gives this crystal a direct gap of only 0.38 eV, so the permittivity is a rough one, from a coarse k-mesh that avoids the points of high symmetry.", "Aligned by the mean electrostatic potential, HSE06's valence-band top lies 0.43 eV below r²SCAN+rVV10's, and its conduction-band bottom 0.20 eV above r²SCAN+rVV10's, whose gap is 0.35 eV with the supercell's settings. These values leave out spin–orbit coupling, which narrows the ground state's gap by 0.11 eV. Unless it is said below, a deep level stays put while those edges move, so its depth changes by that edge's shift.", "The defect is neutral at every Fermi level, with no level in the gap. No negative state was found to be stable in the gap (though the crossing (0/−1) lies only 0.20 eV inside the conduction band).", "At a charge of 0, its 2 nearest Cu (at first 2.41 to 2.45 Å away) move about 0.7 Å outwards, its nearest Ga (at first 2.47 Å away) moves about 0.3 Å inwards, and its nearest In (at first 2.63 Å away) moves about 0.65 Å inwards.", "At a charge of −2 it or the atoms near it can rearrange, but the best such structure that was found misses being stable by 0.22 eV where it comes nearest: one In atom nearby moves 1.7 Å towards the site, and then has 1 Cu at 2.60 Å, 1 Ga at 2.91 Å and 1 Te at 3.13 Å.", "These energies put the crystal 34 meV per atom above its competing phases of other formulas, so it is taken as level with them, which narrows the chemical potentials' range or fixes them."]}, "run_times": {"this_property": ["Our DFT code, r²SCAN single point, 2 runs (8 atoms): 21 s (48 k-points) and 23 s (200 k-points) on 4 vCPUs.", "Our DFT code, r²SCAN single point with band energies (8 atoms, 128 k-points, bands at 180 k-points): 18 s on 16 vCPUs (AMD EPYC).", "Our DFT code, r²SCAN single point with band energies, 2 runs (8 atoms): 15 s (128 k-points, bands at 5 k-points) and 19 s (112 k-points, bands at 4 k-points) on 4 vCPUs.", "Our DFT code, HSE06 single point with band energies (8 atoms, 75 k-points, bands at 2 k-points): 2.3 min on 16 vCPUs (AMD EPYC).", "Our DFT code, HSE06 single point (8 atoms, 75 k-points): 77 s on 16 vCPUs (AMD EPYC).", "Our DFT code, r²SCAN DFPT permittivity and Born charges with their ground state (8 atoms, 45 k-points): 8.3 min on 4 vCPUs (Intel Xeon 6975P-C).", "Our DFT code, r²SCAN DFPT Γ-point phonons with their ground state (8 atoms, 45 k-points): 45 min on 4 vCPUs (Intel Xeon 6975P-C).", "pydefect, finite-size charge corrections, 11 runs: 1 to 3 s each on 4 vCPUs, summing to 24 s.", "Its runs, timed or not, include those on the perfect crystal, and any on an element, but not those behind its hull of competing phases."]}}